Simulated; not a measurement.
{"formula": "InAl7N8", "space_group": "Cm", "property": "a dopant's or impurity's charge states, levels and formation energy", "of": {"defect": "Cd on Al's site", "site": ["Al", "2a", 0.0872, 0, 0.6678]}, "series": ["Guests on Al's site in InAl7N8 (Cm)", "Cd on Al's site in different crystals"], "results": {"r²SCAN": {"method": {"name": "r²SCAN supercell at one k-point, searched from several starting structures in PBEsol, corrected for its size, and set against HSE06's band edges, with the energies of the states that are stable or nearly so from a larger supercell of 128 atoms", "program": "VASP 6.6.1 for the supercells and the alignment of the band edges, and our DFT code for the host's permittivities, gap in HSE06 and competing phases, with our own scripts for the search, the relaxations and the size correction", "known_error": "As it's run here, 23 levels of single acceptors were 0.20 eV from measured ones on average, or 48% of their mean depth, and mostly too deep. It gave no value for 1 more, which may be the harder ones. The tests of the method as it's run here weren't blind: the calculation, and our rules for which values count, were refined after results on those cases had been seen, though nothing was fitted to them. With earlier builds and no larger supercell, a blind test missed our pass mark on 15 acceptors, whose depths were 0.20 eV from measured ones on average (75% of the mean depth), and mostly too large. Localised holes have come out as much as 0.8 eV too deep, which for Zn in Ga₂O₃ was 108% of the measured depth. Formation energies were checked only for 8 interstitial 3d metals in Si, and were 0.43 eV (16%) from measured ones on average, and mostly too low.", "formation_energies": "They are VASP's, all lowered by 0.11 eV, which is our DFT code's difference from it on single points at a charge of −1, each with its own elements. That is because VASP's PAW files here are lighter."}, "values": {"host_band_gap_in_HSE06_eV": 4.53, "stable_charges": [0, -1], "further_charges_may_be_stable": true, "transition_levels": [{"charges": "0/-1", "rests_on": "the carrier's orbital in the distorted cell without it, which avoids self-interaction", "above_valence_band_eV": 1.13, "below_conduction_band_eV": 3.4}], "formation_energy_with_fermi_level_at_valence_band_top_eV": {"0": 2.8, "-1": 3.92}, "formation_energy_with_fermi_level_in_mid_gap_eV": 1.66, "growth_for_these_energies": {"chemical_potentials_from_elements_at_0_K_eV": {"Cd": 0.0, "Al": -3.06}, "in_equilibrium_with": ["the phases into which the crystal would decompose, in its place", "elemental Cd", "elemental In", "solid InN from the Materials Project", "solid AlN from the Materials Project"]}, "unpaired_electrons": {"0": 1, "-1": 0}}, "bader_charges": {"method": "Bader's partition of r²SCAN's density in our DFT code, on VASP's structures and spins, in units of e. They are usually much smaller than formal charges.", "by_the_cell's_charge": {"−1": {"guest": 0.95, "atom_that_it_replaces": 2.49, "nearest_neighbours": [{"element": "N", "count": 4, "mean_charge": -2.25, "in_the_perfect_crystal": -2.44}]}}}, "second_code": {"method": "Our DFT code repeated the stable states in r²SCAN as single points on VASP's structures and spins, with its own PAW files and its own energies of the elements. It then searched each for a lower electronic state, with the spin free and the atoms held. The structures, the band edges, any change in a larger supercell and any hydrogen-like estimate are taken from the first calculation, so those aren't checked. For a localised carrier only the closed shell at its structure was repeated, since its energy is taken from that.", "levels_above_valence_band": {"(0/−1)": {"VASP_eV": 1.13, "dft_eV": 1.13, "difference_as_percent_of_the_gap": 0.0}}, "formation_energy_from_the_elements_in_mid_gap": {"VASP_eV": 4.83, "dft_eV": 4.72, "difference_as_percent": -2.2}, "search_by_charge": {"−1": "It found no state more than 0.05 eV lower."}}}, "HSE06": {"method": {"name": "HSE06 supercell at one k-point, with the atoms relaxed from where r²SCAN left them after a search in PBEsol, and from its own state with a further hole, and corrected for its size, with r²SCAN's changes of energy in a larger supercell of 128 atoms", "program": "Our DFT code, after the semilocal runs in VASP 6.6.1, with our own scripts for the search, the relaxations and the size correction", "known_error": "As it's run here, 22 levels of single acceptors were 0.12 eV from measured ones on average, or 29% of their mean depth. It gave no value for 2 more, which may be the harder ones. The tests of the method as it's run here weren't blind: the calculation, and our rules for which values count, were refined after results on those cases had been seen, though nothing was fitted to them. It usually binds a localised hole less deeply than the study in r²SCAN does."}, "values": {"host_band_gap_eV": 4.54, "stable_charges": [1, 0, -1], "further_charges_may_be_stable": true, "transition_levels": [{"charges": "+1/0", "above_valence_band_eV": 0.16, "below_conduction_band_eV": 4.38}, {"charges": "0/-1", "above_valence_band_eV": 0.91, "below_conduction_band_eV": 3.63}], "capture_of_a_carrier": {"charge_before": 0, "captures": "electron", "zero_phonon_line_eV": 3.63, "relaxation_energy_eV": 0.46, "mean_phonon_energy_meV": 76, "huang_rhys_factor": 6.1, "classical_barrier_to_nonradiative_capture_eV": 5.5, "emission_peak_if_radiative_eV": 3.17, "emission_width_at_300_K_eV": 0.46}}}, "DD-RSH-CAM": {"method": {"name": "DD-RSH-CAM supercell at one k-point, with the atoms relaxed from where r²SCAN left them after a search in PBEsol, and corrected for its size, with r²SCAN's changes of energy in a larger supercell of 128 atoms", "program": "Our DFT code, after the semilocal runs in VASP 6.6.1, with our own scripts for the search, the relaxations and the size correction", "known_error": "As it's run here, 20 levels of single acceptors were 0.53 eV from measured ones on average, or 122% of their mean depth, and mostly too deep. We count that as a miss. It gave no value for 4 more, which may be the harder ones. The tests of the method as it's run here weren't blind: the calculation, and our rules for which values count, were refined after results on those cases had been seen, though nothing was fitted to them. Localised holes have come out over 1 eV too deep, which for Li in MgO is over 150% of the measured depth."}, "values": {"host_band_gap_eV": 5.22, "stable_charges": [1, 0, -1], "further_charges_may_be_stable": true, "transition_levels": [{"charges": "+1/0", "above_valence_band_eV": 0.56, "below_conduction_band_eV": 4.66}, {"charges": "0/-1", "above_valence_band_eV": 1.44, "below_conduction_band_eV": 3.77}], "capture_of_a_carrier": {"charge_before": 0, "captures": "electron", "zero_phonon_line_eV": 3.77, "relaxation_energy_eV": 0.62, "mean_phonon_energy_meV": 74, "huang_rhys_factor": 8.4, "classical_barrier_to_nonradiative_capture_eV": 4.01, "emission_peak_if_radiative_eV": 3.15, "emission_width_at_300_K_eV": 0.53}}}}, "formation_energy_from_the_elements_in_mid_gap": {"about": "The guest comes from its element at 0 K, and any atom that it replaces returns to its own, so no compound limits their chemical potentials. The Fermi level is in the middle of HSE06's gap, and each method has its own lowest charge there. The elements have r²SCAN's structures and magnetic orders in each method, but for weak moments and moves worth under 0.05 eV, and any change that r²SCAN found in a larger supercell is added in each, unless the notes on HSE06 say otherwise. Unless it's noted otherwise, the r²SCAN and rev-vdW-DF2 values are VASP's, shifted by our DFT code's difference from it on single points in r²SCAN. The HSE06 value comes from the same code and supercells as its levels, with no dispersion forces. The rev-vdW-DF2 value comes from single points in VASP on r²SCAN's structures and spins, at each charge within 0.5 eV of the lowest in r²SCAN. HSE06's and rev-vdW-DF2's formation energies haven't been checked against measurements.", "r²SCAN": {"program": "VASP, shifted towards our DFT code", "charge": -1, "energy_eV": 4.72}, "HSE06": {"program": "our DFT code", "charge": -1, "by_charge_with_fermi_level_at_valence_band_top_eV": {"+1": 5.9, "0": 6.06, "−1": 6.97}}, "rev-vdW-DF2": {"program": "VASP, shifted towards our DFT code", "charge": -1, "energy_eV": 4.68}}, "explaining_quantities": {"about": "These are for the first supercell, and the charges that came out stable, except those whose energy is only an estimate. Each functional relaxes from the last one's structure, and stops once it's predicted to gain under 8 meV more (16 in r²SCAN, after its first step), so distances may be a few hundredths of an Å off its own minimum, or still the last one's. One k-point can split bonds that should be equal, by as much as 6% for a soft centre in a narrow gap, and so a splitting of that size doesn't show a real distortion. A guest's move off its site may be false too. Orbitals are Kohn–Sham ones at the supercell's one k-point, which misses the band edges, and count from that functional's own valence-band top with no correction for the cell's charge, so they aren't transition levels. The nearest atoms needn't all be bonded.", "host_band_edges_on_r²SCAN's_structure_with_the_mean_potentials_aligned": {"r²SCAN": {"valence_band_top_eV": 0.0, "conduction_band_bottom_eV": 3.81}, "HSE06": {"valence_band_top_eV": -0.63, "conduction_band_bottom_eV": 3.9}}, "host_static_permittivity_in_r²SCAN_principal_values": [8.3, 8.3, 9.5], "r²SCAN": {"moments_and_shares": "within VASP's atomic spheres", "nearest_atoms_of_the_replaced_atom_Å": {"N": [1.89, 1.92, 1.92, 1.92]}, "by_charge": {"0": {"nearest_atoms_Å": {"N": [2.16, 2.17, 2.17, 2.25]}, "guest_off_its_site_Å": 0.08, "largest_move_of_a_host_atom_Å": 0.28, "percent_of_the_trapped_carrier_on_the_guest": 13}, "-1": {"nearest_atoms_Å": {"N": [2.2, 2.21, 2.21, 2.22]}, "guest_off_its_site_Å": 0.04, "largest_move_of_a_host_atom_Å": 0.32, "the_cell's_moment_μB": 0, "highest_filled_orbital": {"eV": 0.29, "percent_on_the_guest": 10}, "lowest_empty_orbital": {"eV": 4.67, "percent_on_the_guest": 4}}}}, "HSE06": {"moments_and_shares": "Hirshfeld's and Voronoi's, in our DFT code", "nearest_atoms_of_the_replaced_atom_Å": {"N": [1.89, 1.92, 1.92, 1.92]}, "by_charge": {"+1": {"nearest_atoms_Å": {"N": [2.12, 2.15, 2.19, 2.28]}, "guest_off_its_site_Å": 0.1, "largest_move_of_a_host_atom_Å": 0.29, "the_cell's_moment_μB": 2, "moment_on_the_guest_μB": 0.13, "highest_filled_orbital": {"eV": -0.12, "percent_on_the_guest": 5}, "lowest_empty_orbital": {"eV": 0.86, "percent_on_the_guest": 8}}, "0": {"nearest_atoms_Å": {"N": [2.16, 2.16, 2.16, 2.25]}, "guest_off_its_site_Å": 0.06, "largest_move_of_a_host_atom_Å": 0.28, "the_cell's_moment_μB": 1, "moment_on_the_guest_μB": 0.07, "highest_filled_orbital": {"eV": -0.03, "percent_on_the_guest": 7}, "lowest_empty_orbital": {"eV": 1.04, "percent_on_the_guest": 8}}, "-1": {"nearest_atoms_Å": {"N": [2.18, 2.19, 2.19, 2.21]}, "guest_off_its_site_Å": 0.04, "largest_move_of_a_host_atom_Å": 0.31, "the_cell's_moment_μB": 0, "highest_filled_orbital": {"eV": 0.29, "percent_on_the_guest": 6}, "lowest_empty_orbital": {"eV": 5.45, "percent_on_the_guest": 3}}}}, "DD-RSH-CAM": {"moments_and_shares": "Hirshfeld's and Voronoi's, in our DFT code", "nearest_atoms_of_the_replaced_atom_Å": {"N": [1.89, 1.92, 1.92, 1.92]}, "by_charge": {"+1": {"nearest_atoms_Å": {"N": [2.1, 2.12, 2.28, 2.32]}, "guest_off_its_site_Å": 0.13, "largest_move_of_a_host_atom_Å": 0.32, "the_cell's_moment_μB": 2, "moment_on_the_guest_μB": 0.11, "highest_filled_orbital": {"eV": -0.08, "percent_on_the_guest": 6}, "lowest_empty_orbital": {"eV": 1.84, "percent_on_the_guest": 10}}, "0": {"nearest_atoms_Å": {"N": [2.15, 2.16, 2.16, 2.32]}, "guest_off_its_site_Å": 0.09, "largest_move_of_a_host_atom_Å": 0.32, "the_cell's_moment_μB": 1, "moment_on_the_guest_μB": 0.06, "highest_filled_orbital": {"eV": -0.02, "percent_on_the_guest": 6}, "lowest_empty_orbital": {"eV": 2.22, "percent_on_the_guest": 9}}, "-1": {"nearest_atoms_Å": {"N": [2.18, 2.19, 2.19, 2.21]}, "guest_off_its_site_Å": 0.03, "largest_move_of_a_host_atom_Å": 0.3, "the_cell's_moment_μB": 0, "highest_filled_orbital": {"eV": 0.27, "percent_on_the_guest": 6}, "lowest_empty_orbital": {"eV": 6.22, "percent_on_the_guest": 3}}}}}, "structure": {"host": {"relaxed_in": "r²SCAN", "relaxed_by": "our DFT code", "cell": {"a": 10.17, "b": 6.315, "c": 7.464, "beta": 132.77}, "sites": [["In", "2a", 0, 0, 0], ["Al", "2a", 0.0872, 0, 0.6678], ["Al", "2a", 0.5008, 0, 0.0076], ["Al", "2a", 0.5767, 0, 0.6676], ["Al", "4b", 0.2497, 0.2528, 0.5039], ["Al", "4b", 0.3373, 0.2498, 0.1753], ["N", "2a", 0.2086, 0, 0.0022], ["N", "2a", 0.277, 0, 0.6695], ["N", "2a", 0.6919, 0, 0.0059], ["N", "2a", 0.7506, 0, 0.6437], ["N", "4b", 0.0273, 0.2674, 0.1858], ["N", "4b", 0.439, 0.2528, 0.5054]], "starting_structure": "an ordered model of a disordered alloy, made by putting other elements into a structure from the Materials Project or the Crystallography Open Database and relaxing it with the learned potential PET-OMat"}, "defect_in_r²SCAN": {"supercell_vectors_Å": [[-5.07, 6.315, 5.478], [5.07, 6.315, -5.478], [-5.1, 6.315, -5.481]], "the_16_nearest_atoms_from_the_guest_by_charge_Å": {"0": [["N", -0.39, 0.0, 2.13], ["N", -0.68, 1.79, -1.01], ["N", -0.68, -1.79, -1.01], ["N", 2.25, 0.0, 0.07], ["In", -2.49, 0.0, 1.84], ["Al", -2.54, 1.6, -0.91], ["Al", -2.54, -1.6, -0.91], ["Al", 0.03, 1.62, -2.72], ["Al", 0.03, -1.62, -2.72], ["N", -3.17, 0.0, -0.13], ["Al", 2.59, 1.65, -0.9], ["Al", 2.59, -1.66, -0.9], ["Al", -0.03, -3.21, 0.01], ["Al", -0.03, 3.21, 0.01], ["Al", 2.62, 0.0, 1.97], ["Al", 0.07, 1.63, 2.87]], "-1": [["N", -0.56, 0.0, 2.13], ["N", -0.82, 1.79, -1.0], ["N", -0.82, -1.79, -1.0], ["N", 2.22, 0.0, 0.06], ["Al", 2.51, 1.6, -0.87], ["Al", 2.51, -1.6, -0.87], ["Al", -0.08, -1.62, -2.69], ["Al", -0.08, 1.62, -2.69], ["Al", 2.51, 0.0, 1.92], ["Al", -0.14, -3.18, 0.01], ["Al", -0.14, 3.18, 0.01], ["In", -2.61, 0.0, 1.84], ["Al", -2.66, -1.59, -0.9], ["Al", -2.66, 1.59, -0.9], ["Al", -0.06, 1.59, 2.86], ["Al", -0.06, -1.59, 2.86]]}}}, "notes": {"on all the methods": ["Charges from +3 to −1 were calculated, in a supercell of 64 atoms whose images lie 9.8 Å apart. There, at one mean-value k-point, away from Γ, VASP relaxed 87 defect structures with PBEsol, and then, with r²SCAN, the best at each charge that the defect held. A relaxation stops, often at its first step in the second functional, once it is predicted to gain under 4 meV more in the first or 8 meV in the second (16 after its first step), and that gain is counted. One that runs out of steps may have up to 50 meV left. The size correction (after Kumagai and Oba) uses a static permittivity of 8.3 to 9.5 by axis. Of the structures in PBEsol, 4 began from random distortions on the reported site, at a charge of −1. Where PBEsol left other forms near the best there, the lowest few were relaxed in r²SCAN too. Last, three in PBEsol began from the best structure of a nearby charge. That stage found no clearly lower state that is counted. Each of three sites of Al had its own search through the charges. The numbers here are for the site Al1, on which the defect costs least in r²SCAN, to within 0.05 eV, at a charge of 0. Of the five sites that Al has, only three were calculated.", "The levels on the other sites are only for information, and are from r²SCAN's energies in the first supercell, counted from HSE06's valence-band top. On Al5 it costs 0.19 eV more in mid-gap, and has (0/−1) at 1.26 eV. On Al4 it costs 0.60 eV more in mid-gap, and has (0/−1) at 1.32 eV.", "Only the nearest neighbours are listed, so longer bonds may be left out.", "An element's sites are numbered in the order in which the structure lists them.", "Every value leaves out spin–orbit coupling, which in r²SCAN hardly changes the host's gap.", "The host was relaxed with its symmetry kept. On a coarser k-mesh that both codes took, VASP's gap with the supercell's PAW files differs from our DFT code's in HSE06 by −0.011 eV (−0.2%), and in DD-RSH-CAM by −0.041 eV (−0.8%). The conduction-band bottom is set by our DFT code's gap, so depths below it from VASP's cells would change by as much against VASP's own.", "DD-RSH-CAM's share of exact exchange comes from the electronic permittivity in r²SCAN, and wasn't made self-consistent. Fitted to the screening in the random-phase approximation on r²SCAN's bands, its inverse range is 1.43 Å⁻¹.", "The search can still miss a lower structure. In 91 settled defects of a random sample, twelve further random starting structures at each charge that they held lowered the least energy at some Fermi level by over 0.1 eV in 11, in r²SCAN's first supercell. The median of those falls was 0.4 eV (17% of the gap), and the largest 1.9 eV. Counting unstable charges too, 27 of 424 states fell by over 0.1 eV. This record's values include no such further random structures.", "To scale any error here, 0.1 eV is 2.2% of this crystal's gap in HSE06. The tests and other runs of ours that the methods' notes cite mostly used earlier builds of the programs."], "on r²SCAN": ["Aligned by the mean electrostatic potential, HSE06's valence-band top lies 0.63 eV below r²SCAN's, and its conduction-band bottom 0.09 eV above r²SCAN's, whose gap is 3.81 eV with the supercell's settings. Unless it is said below, a deep level stays put while those edges move, so its depth changes by that edge's shift.", "With r²SCAN, VASP also relaxed the states that are stable or nearly so in a larger supercell, of 128 atoms whose images lie 12.0 Å apart, and corrected them likewise. That changed their energies by −0.07 eV at 0 with the hole trapped and +0.03 eV at −1. The results include those changes, while the structures are the first cell's. Any other charge takes the change of the nearest one that was repeated without a trapped carrier. Counting from the valence-band top, the first cell alone gave (0/−1) at 1.03 eV.", "At the level (0/−1) the hole is localised on and around one N (one with 3 Al and 1 Cd neighbours), though it is at the point of spreading. Its energy is taken from the orbital that it empties, in the distorted cell with that orbital filled, since r²SCAN would spread it out, and moves with the valence-band top from r²SCAN to HSE06. It isn't known whether the defect can turn positive, since no starting structure put a second hole into the first one's distortion.", "At a charge of −1, it has 4 N at 2.20 to 2.22 Å, where Al had 4 N at 1.89 to 1.92 Å. At a charge of 0 the defect has the localised hole. 40% of its orbital is on one N, with 17% on another N and 13% on one Cd nearby. The first N's 3 bonds to Al, of 1.88 Å, lengthen by 0.07 Å, and its bond to Cd, of 2.22 Å, lengthens by 0.03 Å.", "By these energies the crystal can't form from N₂ at 1000 K and 1 bar (−1.03 eV for N), so, of the growths that its competing phases allow, the one that needs the least of that gas is taken, whether or not it is the best. These energies put the crystal 45 meV per atom above its competing phases of other formulas, so it is taken as level with them, which narrows the chemical potentials' range or fixes them.", "The following capture's numbers are only for information, and aren't settled, since the carrier is loosely trapped, and in an earlier test in GaN such a one's emission came out 0.8 eV too low, or 23% of its gap. At a charge of 0 the defect can capture an electron from the conduction-band bottom, which frees 3.40 eV. Its luminescence isn't settled, since its relaxation energy depends too much on the supercell, so these numbers are only for information. The atoms then move, by 1.5 amu^½ Å in mass-weighted distance, and give 0.46 eV to phonons, so the emission peaks at 2.94 eV. That relaxation includes its change of −0.26 eV from the first supercell to the larger one in r²SCAN. Of the first supercell's 0.72 eV, 0.23 eV is the correction for the cell's size, mostly for the ions' polarisation beyond it. The motion and its forces are only those within the cell. By the forces that set off that motion, the phonons' mean energy is 74 meV, and so the Huang–Rhys factor is 6.2. That makes the band 0.43 eV wide at half its height in the cold, and 0.46 eV at 300 K. The two states' parabolas cross 4.7 eV up, which is the classical barrier to capture without light. Any error in HSE06's gap passes into these energies.", "With the Fermi level less than 0.61 eV below the conduction-band bottom its energy is below zero, so it would form until it had pushed the Fermi level back.", "The supercell's shape and volume were held, and the strain around this Cd reaches its images, so the formation energies may be too high or too low.", "In GaN, two holes that spread as far over their neighbours as this one still came out about 0.2 eV too deep, or 6% of its gap, in the larger supercell. HSE06 often makes so wide a gap too narrow, by a few tenths of an eV or, in the widest, by over 2 eV, so levels may lie further from one edge or both than is given, and one just inside the true gap may be missed. The edges' error also passes into the formation energies of charged states, and of those with a shallow or localised carrier.", "The chemical potentials rest on energies at 0 K in r²SCAN, by our DFT code, of the elements, the host and any competing phases, each relaxed within its symmetry and searched for lower magnetic states in small cells. Those phases were picked from lists of known and predicted crystals by earlier calculations and learned potentials' estimates, so one may have been missed. Unmeasured cells that seem to be only the host with a little of the guest weren't counted."], "on HSE06": ["Our DFT code then relaxed the perfect cell and seven of the defect's structures in HSE06, on the same lattice. The perfect cell's atoms moved by up to 0.01 Å, which gained 0.01 eV, and the defect's structures were given the same moves beforehand. The valence-band top and the gap of 4.54 eV are HSE06's by our DFT code for the crystal's own cell, whose atoms were relaxed likewise, but on a k-mesh and with its symmetry kept. That widened the gap by 0.01 eV.", "At each structure's end our DFT code searched for a lower electronic state, with the net spin free. The atoms were held in that search, so it can miss a state that is lower only once they have moved. For the states that count it found none more than 0.03 eV lower.", "At a charge of +1 the defect was also relaxed from this hybrid's state at a charge of 0, with a further hole put on another N nearby, which gave the state that counts, whose gain on relaxing is from there. It takes the larger supercell's change at 0, whatever is said of its own charge.", "With r²SCAN, VASP also relaxed the states that are stable or nearly so in a larger supercell, of 128 atoms whose images lie 12.0 Å apart, and corrected them likewise. That changed their energies by −0.07 eV at 0 and +0.03 eV at −1. HSE06 wasn't run in that cell, and its energies at those charges are given the same changes. Any other charge takes the change of the nearest one that was repeated without a trapped carrier. Where its own hole is spread and not trapped, that state takes the change of the one without it.", "As the Fermi level rises through the gap, the defect's charge goes from +1 to 0, then −1. (+1/0) lies 0.16 eV above the valence-band top and 4.38 eV below the conduction-band bottom. (0/−1) lies 0.91 eV above the valence-band top and 3.63 eV below the conduction-band bottom.", "Counting from the valence-band top, the study from r²SCAN's energies, in HSE06's gap of 4.53 eV on r²SCAN's structure, has (0/−1) at 1.13 eV. That study's energy at a charge of 0 isn't plain r²SCAN's, whose self-interaction tends to spread a carrier. The trapped hole's energy is taken from its orbital, as calculated in the same structure without that carrier.", "At a charge of −1, it has 4 N at 2.18 to 2.21 Å, where Al had 4 N at 1.89 to 1.92 Å. At a charge of 0, with one unpaired electron and 43% of the atoms' spin on one N, it has 4 N at 2.16 to 2.25 Å, where Al had 4 N at 1.89 to 1.92 Å. At a charge of +1, with two unpaired electrons and 60% of the atoms' spin on three N, it has 4 N at 2.12 to 2.28 Å, where Al had 4 N at 1.89 to 1.92 Å.", "The defect's own relaxation in HSE06 gained 0.06 eV at +3, 0.03 eV at +2, 0.38 eV at +1, 0.05 eV at 0 and 0.01 eV at −1. With self-interaction taken out, the study in r²SCAN traps a hole 1.13 eV from the valence-band top, at a charge of 0. Methods can differ by half an eV or more on such a carrier, even on one structure.", "At a charge of 0 the defect can capture an electron from the conduction-band bottom, which frees 3.63 eV. The atoms then move, by 1.0 amu^½ Å in mass-weighted distance, and give 0.46 eV to phonons, so the emission peaks at 3.17 eV. Of that relaxation, 0.20 eV is the correction for the cell's size, mostly for the ions' polarisation beyond it. The motion and its forces are only those within the cell. By the forces that set off that motion, the phonons' mean energy is 76 meV, and so the Huang–Rhys factor is 6.1. That makes the band 0.44 eV wide at half its height in the cold, and 0.46 eV at 300 K. The two states' parabolas cross 5.5 eV up, which is the classical barrier to capture without light. Any error in HSE06's gap passes into these energies. Stiff modes rule the phonons' mean energy, so the Huang–Rhys factor is a lower bound. This hybrid's light, as it's calculated here, wasn't checked against measurement.", "HSE06 often makes so wide a gap too narrow, by a few tenths of an eV or, in the widest, by over 2 eV, so levels may lie further from one edge or both than is given, and one just inside the true gap may be missed.", "The search can miss holes that are trapped on separate anions, and the hybrid was given a further start for them only where its notes say so, on one choice of atoms. So a state with several holes may lie lower than any here, by some tenths of an eV or more, which would move or add levels on the valence band's side.", "A further hole began with its spin parallel to the others. "], "on DD-RSH-CAM": ["Our DFT code then relaxed the perfect cell and six of the defect's structures in DD-RSH-CAM, on the same lattice. The perfect cell's atoms moved by up to 0.01 Å, which gained 0.01 eV, and the defect's structures were given the same moves beforehand. The valence-band top and the gap of 5.22 eV are DD-RSH-CAM's by our DFT code for the crystal's own cell, whose atoms were relaxed likewise, but on a k-mesh and with its symmetry kept. That widened the gap by 0.01 eV. DD-RSH-CAM's share of exact exchange falls from 100% at short range to 22% at long range, which is the inverse of the crystal's electronic permittivity, and is half way between at 0.3 Å.", "At each structure's end our DFT code searched for a lower electronic state, with the net spin free. The atoms were held in that search, so it can miss a state that is lower only once they have moved. For the states that count it found none more than 0.03 eV lower.", "With r²SCAN, VASP also relaxed the states that are stable or nearly so in a larger supercell, of 128 atoms whose images lie 12.0 Å apart, and corrected them likewise. That changed their energies by −0.07 eV at 0 and +0.03 eV at −1. DD-RSH-CAM wasn't run in that cell, and its energies at those charges are given the same changes. Any other charge takes the change of the nearest one that was repeated without a trapped carrier. Where its own hole is spread and not trapped, that state takes the change of the one without it.", "As the Fermi level rises through the gap, the defect's charge goes from +1 to 0, then −1. (+1/0) lies 0.56 eV above the valence-band top and 4.66 eV below the conduction-band bottom. (0/−1) lies 1.44 eV above the valence-band top and 3.77 eV below the conduction-band bottom.", "Counting from the valence-band top, the study from r²SCAN's energies, in HSE06's gap of 4.5 eV, has (0/−1) at 1.13 eV. That puts (0/−1) 3.40 eV below HSE06's conduction-band bottom. That study's energy at a charge of 0 isn't plain r²SCAN's, whose self-interaction tends to spread a carrier. The trapped hole's energy is taken from its orbital, as calculated in the same structure without that carrier.", "At a charge of −1, it has 4 N at 2.18 to 2.21 Å, where Al had 4 N at 1.89 to 1.92 Å. At a charge of 0, with one unpaired electron and 57% of the atoms' spin on one N, it has 4 N at 2.15 to 2.32 Å, where Al had 4 N at 1.89 to 1.92 Å. At a charge of +1, with two unpaired electrons and 56% of the atoms' spin on two N, it has 4 N at 2.10 to 2.32 Å, where Al had 4 N at 1.89 to 1.92 Å.", "The defect's own relaxation in DD-RSH-CAM gained 0.16 eV at +3, 0.04 eV at +2, 0.19 eV at +1, 0.06 eV at 0 and 0.01 eV at −1. With self-interaction taken out, the study in r²SCAN traps a hole 1.13 eV from the valence-band top, at a charge of 0. Methods can differ by half an eV or more on such a carrier, even on one structure.", "At a charge of 0 the defect can capture an electron from the conduction-band bottom, which frees 3.77 eV. The atoms then move, by 1.4 amu^½ Å in mass-weighted distance, and give 0.62 eV to phonons, so the emission peaks at 3.15 eV. Of that relaxation, 0.21 eV is the correction for the cell's size, mostly for the ions' polarisation beyond it. The motion and its forces are only those within the cell. By the forces that set off that motion, the phonons' mean energy is 74 meV, and so the Huang–Rhys factor is 8.4. That makes the band 0.50 eV wide at half its height in the cold, and 0.53 eV at 300 K. The two states' parabolas cross 4.0 eV up, which is the classical barrier to capture without light. Any error in DD-RSH-CAM's gap passes into these energies. Stiff modes rule the phonons' mean energy, so the Huang–Rhys factor is a lower bound. This hybrid's light, as it's calculated here, wasn't checked against measurement.", "No starting structure put a second hole into the first one's distortion, so a state with two may lie lower than any here, which would deepen its level or add one.", "The search can miss holes that are trapped on separate anions, and the hybrid was given a further start for them only where its notes say so, on one choice of atoms. So a state with several holes may lie lower than any here, by some tenths of an eV or more, which would move or add levels on the valence band's side."]}, "run_times": ["HSE06 single point, with a search for lower states, in our DFT code, 2 runs (64 atoms): 71 to 89 s each on 8 vCPUs (AMD EPYC).", "HSE06 relaxation, with a search for lower states, in our DFT code, 8 runs (64 atoms): 68 to 638 s each on 8 vCPUs (AMD EPYC, Intel Xeon).", "HSE06 band edges of the host in our DFT code (16 atoms): 20 s on 16 vCPUs (AMD EPYC).", "HSE06 relaxation of the host's own cell in our DFT code (16 atoms): 82 s on 8 vCPUs (Intel Xeon).", "HSE06 band edges of the host in our DFT code (16 atoms): 69 s on 8 vCPUs (Intel Xeon).", "DD-RSH-CAM single point, with a search for lower states, in our DFT code, 2 runs (64 atoms): 112 to 201 s each on 8 vCPUs (AMD EPYC, Intel Xeon).", "DD-RSH-CAM relaxation, with a search for lower states, in our DFT code, 7 runs (64 atoms): 85 to 1,730 s each on 8 vCPUs (AMD EPYC, Intel Xeon).", "DD-RSH-CAM band edges of the host in our DFT code (16 atoms): 29 s on 16 vCPUs (AMD EPYC).", "DD-RSH-CAM relaxation of the host's own cell in our DFT code (16 atoms): 123 s on 8 vCPUs (Intel Xeon).", "DD-RSH-CAM band edges of the host in our DFT code (16 atoms): 55 s on 8 vCPUs (Intel Xeon).", "HSE06 single point of a reference in our DFT code, 2 runs (1 to 2 atoms): 12 to 33 s each on 8 vCPUs (AMD EPYC).", "r²SCAN single point, with a search for lower states, in our DFT code, 3 runs (64 atoms): 17 to 49 s each on 8 vCPUs (AMD EPYC, Intel Xeon).", "r²SCAN single point of a reference in our DFT code, 2 runs (1 to 2 atoms): 3 to 4 s each on 8 vCPUs (AMD EPYC)."]}